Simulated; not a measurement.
{"formula": "C14H14F6N2O6S2", "space_group": "P-1", "property": "band gap", "method": {"name": "HSE06, without phonons or spin–orbit coupling, but for the values that name the coupling", "program": "dft", "known_error": ""}, "notes": ["Coordinates of k are in the reciprocal axes of the conventional cell."], "values": {"band_gap_eV": 3.99, "gap_type": "indirect, but nearly direct", "valence_top_at": "zone-boundary point k = (0, 0, 0.5)", "conduction_bottom_at": "zone-boundary point k = (0.5, 0, −0.5)", "least_direct_gap_eV": 4.01, "least_direct_gap_at": "zone-boundary point k = (0.5, 0, −0.5)", "band_gap_with_spin_orbit_eV": 3.99}, "structure": {"cell": {"a": 6.672, "b": 7.996, "c": 8.687, "alpha": 78.92, "beta": 90.64, "gamma": 78.21}, "sites": [["C", "2i", 0.0066, 0.0651, 0.2789], ["C", "2i", 0.0665, 0.9504, 0.5693], ["C", "2i", 0.1235, 0.845, 0.8467], ["C", "2i", 0.1229, 0.3907, 0.7513], ["C", "2i", 0.2692, 0.8706, 0.5523], ["C", "2i", 0.3957, 0.7809, 0.6821], ["C", "2i", 0.3872, 0.3063, 0.3257], ["H", "2i", 0.0773, 0.8296, 0.9665], ["H", "2i", 0.1615, 0.0078, 0.2548], ["H", "2i", 0.3363, 0.8765, 0.4392], ["H", "2i", 0.2949, 0.2857, 0.2294], ["H", "2i", 0.3286, 0.2575, 0.4382], ["H", "2i", 0.4103, 0.7099, 0.924], ["H", "2i", 0.3756, 0.4469, 0.3121], ["O", "2i", 0.274, 0.1339, 0.9815], ["O", "2i", 0.4283, 0.1398, 0.7255], ["O", "2i", 0.4816, 0.3483, 0.8869], ["N", "2i", 0.3172, 0.7712, 0.8245], ["S", "2i", 0.3527, 0.2332, 0.8472], ["F", "2i", -0.016, 0.3088, 0.7042], ["F", "2i", 0.0343, 0.4876, 0.8516], ["F", "2i", 0.1707, 0.4979, 0.6253]], "relaxed_in": "r²SCAN+rVV10", "starting_structure": "a measured one from the Crystallography Open Database"}, "ground_state": {"method": "r²SCAN+rVV10", "program": "dft", "energy_above_hull_meV_per_atom": 247, "band_gap_eV": 2.97, "magnetic_order": "none"}, "notes_on_the_results": {"notes": ["Spin–orbit coupling doesn't change the gap in r²SCAN on this structure, and so is taken not to change HSE06's.", "The remaining notes are on the crystal's structure and ground state.", "Its volume ends 7% smaller than in the measured structure from which it began. The calculation leaves out thermal and zero-point expansion."]}, "run_times": {"this_property": ["HSE06 single point with band energies (44 atoms, 24 k-points, bands at 4 k-points): 21 s on 32 vCPUs (AMD EPYC).", "r²SCAN single point, 2 runs (44 atoms): 6 s (24 k-points) and 16 s (96 k-points) on 16 vCPUs (AMD EPYC).", "r²SCAN single point with band energies, 2 runs (44 atoms, 24 k-points): 31 s (bands at 93 k-points) and 45 s (bands at 38 k-points) on 16 vCPUs (Intel Xeon).", "r²SCAN+SOC single point with band energies (44 atoms, 24 k-points, with a search for the band edges over many further k-points): 46 s on 16 vCPUs (Intel Xeon).", "Together these used 50 vCPU-minutes.", "Of these, the runs added for a study of the band edges with spin–orbit coupling (methods run: r²SCAN, r²SCAN+SOC) used 38 vCPU-minutes.", "A calculation may also rest on runs that weren't added for it."]}}